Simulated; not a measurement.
{"formula": "Lu3NbO7", "space_group": "P-1", "property": "electric field gradients and quadrupole couplings", "method": {"name": "r²SCAN", "program": "dft", "known_error": "In our tests on 74 crystals, 83 quadrupole couplings of various elements lay typically 10% from the measured ones, and within 25% four times in five, though small ones can be far off."}, "notes": ["The gradients are for atoms at rest. Vzz is the tensor's principal value of largest size. A coupling is the size of eQVzz/h, for the isotope's tabulated quadrupole moment Q (Stone, IAEA, INDC(NDS)-0833, 2021). A site's number counts its element's sites in the structure's order.", "Spin–orbit coupling is left out, which can move the gradients at and beside Lu. In our tests it moved some heavy elements' by next to nothing, and Bi's in Bi₂Se₃ by over half.", "The remaining notes are on the crystal's structure and ground state.", "In a wide-gap oxide of Ti, V, Nb, Ta, Mo or W, the gap in r²SCAN is typically 0 to 15% below the measured edge of absorption, by our tests."], "caution": "Some of these results are doubtful; see the notes after them.", "values": {"sites": {"Lu1": {"Vzz_1e21_V_per_m2": -13.1, "asymmetry": 0.9, "isotope": "175Lu", "quadrupole_coupling_size_MHz": 1109, "highest_NQR_line_MHz": 217}, "Lu2": {"Vzz_1e21_V_per_m2": 25.0, "asymmetry": 1.0, "isotope": "175Lu", "quadrupole_coupling_size_MHz": 2106, "highest_NQR_line_MHz": 403}, "Lu3": {"Vzz_1e21_V_per_m2": -27.7, "asymmetry": 0.22, "isotope": "175Lu", "quadrupole_coupling_size_MHz": 2335, "highest_NQR_line_MHz": 498}, "Nb1": {"Vzz_1e21_V_per_m2": 13.1, "asymmetry": 0.61, "Vzz_axis": "at 74° to its shortest bond (to O)", "isotope": "93Nb", "quadrupole_coupling_size_MHz": 102, "highest_NQR_line_MHz": 16.4}, "Nb2": {"Vzz_1e21_V_per_m2": 10.7, "asymmetry": 0.55, "Vzz_axis": "at 65° to its shortest bond (to O)", "isotope": "93Nb", "quadrupole_coupling_size_MHz": 82.8, "highest_NQR_line_MHz": 13.5}, "O1": {"Vzz_1e21_V_per_m2": 1.99, "asymmetry": 0.66, "isotope": "17O", "quadrupole_coupling_size_MHz": 1.23, "highest_NQR_line_MHz": 0.345}, "O2": {"Vzz_1e21_V_per_m2": 1.86, "asymmetry": 0.68, "isotope": "17O", "quadrupole_coupling_size_MHz": 1.15, "highest_NQR_line_MHz": 0.321}, "O3": {"Vzz_1e21_V_per_m2": 1.03, "asymmetry": 0.97, "isotope": "17O", "quadrupole_coupling_size_MHz": 0.639, "highest_NQR_line_MHz": 0.17}, "O4": {"Vzz_1e21_V_per_m2": -1.9, "asymmetry": 0.86, "isotope": "17O", "quadrupole_coupling_size_MHz": 1.18, "highest_NQR_line_MHz": 0.319}, "O5": {"Vzz_1e21_V_per_m2": -1.62, "asymmetry": 0.99, "isotope": "17O", "quadrupole_coupling_size_MHz": 1.0, "highest_NQR_line_MHz": 0.265}, "O6": {"Vzz_1e21_V_per_m2": -2.3, "asymmetry": 0.63, "isotope": "17O", "quadrupole_coupling_size_MHz": 1.42, "highest_NQR_line_MHz": 0.401}, "O7": {"Vzz_1e21_V_per_m2": -2.76, "asymmetry": 0.34, "isotope": "17O", "quadrupole_coupling_size_MHz": 1.71, "highest_NQR_line_MHz": 0.502}}}, "structure": {"cell": {"a": 6.228, "b": 6.35, "c": 7.438, "alpha": 73.33, "beta": 89.55, "gamma": 82.2}, "sites": [["Lu", "2i", 0.2651, 0.4609, 0.3851], ["Lu", "2i", 0.2675, 0.4527, 0.8953], ["Lu", "2i", 0.4539, 0.993, 0.749], ["Nb", "1a", 0, 0, 0], ["Nb", "1b", 0, 0, 0.5], ["O", "2i", 0.0729, 0.6614, 0.1104], ["O", "2i", 0.0789, 0.6765, 0.5447], ["O", "2i", 0.0963, 0.9482, 0.7641], ["O", "2i", 0.2937, 0.0687, 0.0204], ["O", "2i", 0.2948, 0.0742, 0.4467], ["O", "2i", 0.4441, 0.3463, 0.6661], ["O", "2i", 0.4632, 0.36, 0.1592]], "relaxed_in": "r²SCAN", "starting_structure": "a guess, made by putting other elements into another crystal's structure, and relaxing or resizing it with learned potentials"}, "ground_state": {"method": "r²SCAN", "program": "dft", "energy_above_hull_meV_per_atom": 27, "magnetic_order": "none"}, "notes_on_the_results": {"notes": ["By Löwdin's projections, Nb1's d orbitals hold 3.00 electrons, and dxy + dx²−y² − (dxz + dyz)/2 − dz² is +0.06, with z along the axis of Vzz; Nb2's d orbitals hold 3.01 electrons, and dxy + dx²−y² − (dxz + dyz)/2 − dz² is +0.08, with z along the axis of Vzz. These counts move charge from anions to cations, so they compare only between sites with like neighbours, and to about 0.03 electron. A positive imbalance makes Vzz more positive, but uneven p orbitals, which aren't counted, often outweigh it.", "Where the asymmetry is near 1, Vzz's sign and axis say little."]}, "run_times": {"this_property": ["r²SCAN single point with electric field gradients (22 atoms, 144 k-points): 22 s on 16 vCPUs (AMD EPYC).", "r²SCAN single point (22 atoms, 144 k-points): 26 s on 16 vCPUs (AMD EPYC).", "Together these used 13 vCPU-minutes."]}}